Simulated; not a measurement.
{"formula": "MgZnSeS", "space_group": "P3m1", "property": "point defect", "of": {"defect": "V on Mg's site"}, "method": {"name": "r²SCAN supercell at one k-point, searched from several starting structures in PBEsol, corrected for its size, and set against HSE06's band edges", "program": "VASP 6.6.1, with our DFT code for the band edges and the permittivity, and pydefect 0.10.1 for the correction", "known_error": "Twenty-nine levels of Ti to Cu, nearly all in tetrahedral semiconductors, were 0.2 eV from measured ones on average, but both in gaps of over 3.5 eV were 0.8 too high; formation energies were 0.5 eV off for Schottky and Frenkel pairs, nearly all in halides, and a like calculation of neutral oxygen vacancies was 0.8 eV off."}, "notes": ["Charges from +3 to −1 were calculated, in a supercell of 48 atoms whose images lie 10.4 Å apart. There, at one mean-value k-point, away from Γ, VASP relaxed 27 defect structures with PBEsol, and then, with r²SCAN, the best at each charge that the defect held. A relaxation stops, often at its first step in the second functional, once it is predicted to gain under 4 meV more in the first or 8 meV in the second, and that gain is counted. One that runs out of steps may have up to 50 meV left. The size correction (after Kumagai and Oba) uses a static permittivity of 7.8 to 8.2 by axis.", "The remaining notes are on the crystal's structure and ground state.", "The gap in r²SCAN is typically 20 to 30% too narrow, by our tests."], "caution": "Some of these results are doubtful; see the notes after them.", "values": {"host_band_gap_eV": 2.86, "stable_charges": [2, 1, 0], "transition_levels": [{"charges": "+2/+1", "above_valence_band_eV": 0.22, "below_conduction_band_eV": 2.64}, {"charges": "+1/0", "above_valence_band_eV": 1.91, "below_conduction_band_eV": 0.95}], "formation_energy_with_fermi_level_at_valence_band_top_eV": {"+3": -0.81, "+2": -0.99, "+1": -0.77, "0": 1.14, "-1": 4.58}, "formation_energy_with_fermi_level_in_mid_gap_eV": 0.66, "growth_for_these_energies": {"favours_the_defect": "most", "chemical_potentials_from_elements_at_0_K_eV": {"V": -0.53, "Mg": -1.24}, "in_equilibrium_with": ["the phases into which the crystal would decompose, in its place", "solid MgS from the Materials Project", "solid VS from the Materials Project"]}, "unpaired_electrons": {"+2": 1, "+1": 2, "0": 3}, "capture_of_a_carrier": {"charge_before": 0, "captures": "hole", "zero_phonon_line_eV": 1.91, "relaxation_energy_eV": 0.55, "mean_phonon_energy_meV": 28, "huang_rhys_factor": 19.7, "classical_barrier_to_nonradiative_capture_eV": 0.85, "emission_peak_if_radiative_eV": 1.36, "emission_width_at_300_K_eV": 0.41}}, "structure": {"cell": {"a": 3.995, "c": 6.586}, "sites": [["Mg", "1a", 0, 0, 0], ["Zn", "1b", "1/3", "2/3", 0.4793], ["Se", "1b", "1/3", "2/3", 0.8512], ["S", "1a", 0, 0, 0.3727]], "relaxed_in": "r²SCAN", "starting_structure": "a calculated one from the Open Quantum Materials Database"}, "ground_state": {"method": "r²SCAN", "program": "our DFT code", "energy_above_hull_meV_per_atom": 86, "magnetic_order": "none"}, "notes_on_the_results": {"notes": ["Aligned by the mean electrostatic potential, HSE06's valence-band top lies 0.37 eV below r²SCAN's, and its conduction-band bottom 0.18 eV above r²SCAN's, whose gap is 2.31 eV with the supercell's settings. Unless it is said below, a deep level stays put while those edges move, so its depth changes by that edge's shift.", "At a charge of +2, with one unpaired electron and 84% of the atoms' spin on one V, it has 1 S at 2.28 Å and 3 Se at 2.38 Å, where Mg had 1 S at 2.45 Å and 3 Se at 2.51 Å. At a charge of +1, with two unpaired electrons and 92% of the atoms' spin on one V, it has 1 S at 2.38 Å and 3 Se at 2.44 Å, where Mg had 1 S at 2.45 Å and 3 Se at 2.51 Å. At a charge of 0, with three unpaired electrons and 95% of the atoms' spin on one V, it has 1 S at 2.43 Å and 3 Se at 2.54 Å, where Mg had 1 S at 2.45 Å and 3 Se at 2.51 Å.", "These energies put the crystal 86 meV per atom above its competing phases of other formulas, so it is taken as level with them, which narrows the chemical potentials' range or fixes them.", "At a charge of 0 the defect can capture a hole from the valence-band top, which frees 1.91 eV. The atoms then move, by 2.8 amu^½ Å in mass-weighted distance, and give 0.55 eV to phonons, so the emission peaks at 1.36 eV. Of that relaxation, 0.15 eV is the correction for the cell's size, mostly for the ions' polarisation beyond it. The motion and its forces are only those within the cell. By the forces that set off that motion, the phonons' mean energy is 28 meV, and so the Huang–Rhys factor is 20. That makes the band 0.29 eV wide at half its height in the cold, and 0.41 eV at 300 K. The two states' parabolas cross 0.85 eV up, which is the classical barrier to capture without light. Any error in HSE06's gap passes into these energies. Stiff modes rule the phonons' mean energy, so the Huang–Rhys factor is a lower bound. This isn't the light of a transition within V's own d or f shells, which wasn't calculated. In our tests in GaN, this method's emission peaks were 0.15 to 0.9 eV too low.", "Where V has a partly filled d or f shell, its levels are less sure, since r²SCAN misplaces such a shell. That near the valence-band top, and at so high a charge, (+2/+1) may not lie in the gap at all, given the error of the correction for the cell's size.", "With the Fermi level less than 0.77 eV above the valence-band top its energy is below zero, so it would form until it had pushed the Fermi level back. No growth is in equilibrium with so unstable a crystal. Its own atoms' chemical potentials are on average 0.09 eV higher than those that are used, and one element's may be many times that, which would shift the formation energies, but not the levels.", "At a charge of +3, where it isn't stable, the last carriers may be the band's own, which only so small a cell holds near the defect. The size correction reaches 1.8 eV, so the energy at a charge of +3 is less sure. The level (+2/+1) lies inside r²SCAN's own valence band, and would leave the gap if it moved with that edge to HSE06's. Only the nearest neighbours are listed, so longer bonds may be left out. HSE06 often makes so wide a gap too narrow, by a few tenths of an eV or, in the widest, by over 2 eV, so levels may lie further from one edge or both than is given, and one just inside the true gap may be missed. The edges' error also passes into the formation energies of charged states, and of those with a shallow or localised carrier."]}, "run_times": {"this_property": ["Our DFT code, r²SCAN single point (4 atoms, 144 k-points): 6 s on 4 vCPUs (AMD EPYC).", "Our DFT code, HSE06 single point (4 atoms, 144 k-points): 11 s on 16 vCPUs (AMD EPYC).", "Our DFT code, r²SCAN single point with band energies (4 atoms, 243 k-points, bands at 4 k-points): 6 s on 4 vCPUs (AMD EPYC).", "Our DFT code, r²SCAN DFPT Γ-point phonons, permittivity and Born charges with their ground state (4 atoms, 196 k-points, further k-points of its own for the field's response): 20 s on 4 vCPUs (AMD EPYC).", "pydefect, finite-size charge corrections, 28 runs: 2 to 4 s each on 4 vCPUs, summing to 76 s.", "Its runs, timed or not, include those on the perfect crystal, and any on an element, but not those behind its hull of competing phases."]}}